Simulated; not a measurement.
{"formula": "CaY3Ir", "space_group": "P2_1/m", "property": "magnetic ground state among collinear orders", "method": {"name": "r²SCAN", "program": "dft", "known_error": "On metals with no moment on V to Ni or in an f shell in our tests, it told rightly whether a magnet has a net moment or is an antiferromagnet in 4 of 7, gave moments to 7 of 18 that have no magnetic order, and made weak magnets' moments several times too large. Its competing phases and elements may have used any of our builds. Put on one zero, their energies agreed within 0.13 meV per atom in nine of ten, but about one magnetic run in fifty ended in another state."}, "notes": ["The moments are spins alone, and a site's is that within a sphere whose radius is about 0.4 of its atom's shortest bond.", "A label such as Y1 counts that element's sites, in the structure's order.", "The values with spin–orbit coupling rest on a further run, with no atom moved and the spins started along c. All the others leave it out.", "The polarisation is averaged over about 0.1 eV."], "caution": "Some of these results are doubtful; see the notes after them.", "values": {"magnetic_order": "ferromagnetic", "kind_of_order_is_decided_in_this_method": false, "net_moment_μB_per_formula_unit": 0.61, "magnetisation_T": 0.047, "site_moments_μB": {"Y1": 0.09, "Y3": 0.09}, "spin_polarisation_at_fermi_level_percent": 4, "with_spin_orbit": {"net_spin_moment_μB_per_formula_unit": 0.49}, "without_it_on_the_same_k_points": {"net_spin_moment_μB_per_formula_unit": 0.49}, "list_of_orders": [{"order": "parallel spins", "energy_meV_per_magnetic_atom": 0}, {"order": "no moments", "energy_meV_per_magnetic_atom": 15.1}]}, "structure": {"cell": {"a": 9.053, "b": 3.758, "c": 9.273, "beta": 104.63}, "sites": [["Ca", "2e", 0.0243, 0.25, 0.1855], ["Y", "2e", 0.1998, 0.25, 0.5844], ["Y", "2e", 0.3394, 0.25, 0.9764], ["Y", "2e", 0.5958, 0.25, 0.6658], ["Ir", "2e", 0.5962, 0.25, 0.2359]], "relaxed_in": "r²SCAN", "starting_structure": "a calculated one from the Open Quantum Materials Database"}, "ground_state": {"method": "r²SCAN", "program": "dft", "energy_above_hull_meV_per_atom": 48}, "notes_on_the_results": {"notes": ["A rougher run with slight opposed spins ended close enough in energy to parallel spins that those may not be the lowest, so the kind of order isn't decided.", "By their coarse meshes of k-points, the list's energies can be several meV off.", "DFT often gives a metal weak moments that the real one lacks, so this one's may not be real.", "This is the lowest state found from nine collinear starts. The list's distances and energies, per magnetic atom, are from rougher runs with fewer k-points, on the structure relaxed from parallel spins. With the two compared states relaxed and with the full k-points, the best other state lies 15.1 meV per magnetic atom higher. Most of the moment lies outside the spheres of the atoms that count as magnetic, so these energies aren't couplings between those atoms' spins. One rougher run, whose opposed spins are slight within the atomic spheres, ended 4.6 meV per magnetic atom above parallel spins, and isn't counted among the other states. So parallel spins may lead by less or not at all. The atoms that count as magnetic here are 2/3 of the Y."]}}